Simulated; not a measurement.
{"formula": "Ni3Rh3Ga2", "space_group": "Pmmm", "property": "orbital make-up of the electronic states", "method": {"name": "r²SCAN, with Löwdin's projections of the states", "program": "our DFT code", "known_error": "In our tests on 61 crystals, our DFT code and VASP agreed within 0.05 eV on a centre and 1 point on a share nine times in ten, but another choice of orbitals often changes a share by 10 to 60% of itself, and typically moves a centre by 0.1 eV, or by 0.3 for an early metal's d and 0.7 for a metal's p."}, "notes": ["Our DFT code projects the states on free atoms' orbitals, made orthogonal by Löwdin's method, and our own script averages over energy, so counts and shares are approximate.", "A shell's centre is the mean energy of the middle 80% of its filled states, over all its element's atoms, and its marks are the means around their 10% and 90% points. Its count includes its share of the bonds, so a formally empty shell has one too.", "Energies are from the Fermi level, and states are counted down to −12 eV, or −17 for Ga 4s and Ga 4p. A shell may have gaps between its marks, so its centre is a mean and needn't be a level. Weight in a distant band can pull a mark far out, and the centre too.", "Densities of states are of both spins, and are converged to about 5%, except beside narrow peaks and in dips. Those at the Fermi level are averaged over about 0.1 eV, so beside a steep edge they take in its tail.", "The rest of the states lies in shells that aren't named, such as most elements' outer s, or in no orbital, as between the atoms. Most metals' empty p shells aren't projected on, so their neighbours' counts and shares take in part of that weight.", "The remaining notes are on the crystal's structure and ground state.", "r²SCAN can give a metal moments that are too large, or that the real one lacks, and can choose the wrong order."], "caution": "The crystal's structure or ground state is in some doubt; see the notes after the results.", "structure": {"cell": {"a": 4.106, "b": 4.153, "c": 5.896}, "sites": [["Ni", "1a", 0, 0, 0], ["Ni", "2s", 0.5, 0, 0.2413], ["Rh", "1c", 0, 0, 0.5], ["Rh", "1f", 0.5, 0.5, 0], ["Rh", "1h", 0.5, 0.5, 0.5], ["Ga", "2r", 0, 0.5, 0.2466]], "relaxed_in": "r²SCAN", "starting_structure": "a calculated one from the Alexandria database"}, "values": {"filled_shells": {"Ni 3d": {"electrons_per_atom": 8.7, "centre_eV": -1.95, "lower_mark_eV": -4.0, "upper_mark_eV": -0.6}, "Rh 4d": {"electrons_per_atom": 8.4, "centre_eV": -2.82, "lower_mark_eV": -5.0, "upper_mark_eV": -0.8}, "Ga 4s": {"electrons_per_atom": 1.1, "centre_eV": -7.65, "lower_mark_eV": -9.6, "upper_mark_eV": -3.1}, "Ga 4p": {"electrons_per_atom": 2.3, "centre_eV": -4.24, "lower_mark_eV": -7.2, "upper_mark_eV": -1.5}}, "states_at_the_fermi_level_per_eV_per_atom": 0.67, "mean_states_per_eV_per_atom_in_ranges_from_the_fermi_level": {"−1.5 to 0 eV": 1.52, "−0.3 to 0 eV": 0.78, "0 to 0.3 eV": 0.59, "0 to 1.5 eV": 0.52}, "shares_at_the_fermi_level_percent": {"Ni 3d": 56, "Rh 4d": 35, "Ga 4p": 3, "Ga 4s": 1, "the rest": 5}, "states_at_the_fermi_level_per_eV_per_atom_of_its_element": {"Ni 3d": 1.0, "Rh 4d": 0.63, "Ga 4s": 0.024, "Ga 4p": 0.091}}, "ground_state": {"method": "r²SCAN", "program": "our DFT code", "energy_above_hull_meV_per_atom": 83, "magnetic_order": "antiferromagnetic", "kind_of_order_is_decided_in_this_method": false}, "notes_on_the_results": {"notes": ["Within 1.5 eV of the Fermi level the density of states, per eV and atom and averaged over about 0.1 eV, is highest (2.51) at −1.45 eV. It stays above half of that from −2.73 to −0.63 eV, which reaches beyond those 1.5 eV. Within 1.5 eV of the Fermi level it is lowest (0.38) at the upper end of that range.", "The remaining notes are on the crystal's structure and ground state.", "The magnetic order is undecided, since the lowest states are too close to rank with confidence."]}, "run_times": {"this_property": ["Our DFT code, r²SCAN single point with density of states (16 atoms, 270 k-points, 1,408-point k-mesh for the density of states, spin-polarised): 78 s on 16 vCPUs (AMD EPYC)."]}}